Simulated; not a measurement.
{"formula": "Eu3O4Br", "space_group": "Cmcm", "property": "orbital make-up of the electronic states", "method": {"name": "r²SCAN, with Löwdin's projections of the states", "program": "our DFT code", "known_error": "In our tests on 61 crystals, our DFT code and VASP agreed within 0.05 eV on a centre and 1 point on a share nine times in ten, but another choice of orbitals often changes a share by 10 to 60% of itself, and typically moves a centre by 0.1 eV, or by 0.3 for an early metal's d and 0.7 for a metal's p."}, "notes": ["Our DFT code projects the states on free atoms' orbitals, made orthogonal by Löwdin's method, and our own script averages over energy, so counts and shares are approximate.", "A shell's centre is the mean energy of the middle 80% of its filled states, over all its element's atoms, and its marks are the means around their 10% and 90% points. Its count includes its share of the bonds, so a formally empty shell has one too.", "What a shell has below the lowest energy that is counted, as in the 2s bands of N, O and F, is left out, so its count can be short.", "Energies are from the valence-band top, and states are counted down to −12 eV. A shell may have gaps between its marks, so its centre is a mean and needn't be a level. Weight in a distant band can pull a mark far out, and the centre too.", "The shares of the highest filled and the lowest empty state are means over any states that are degenerate with them. Those within 0.3 eV can differ, since a flatter band nearby can outweigh that state.", "The rest of the states lies in shells that aren't named, such as most elements' outer s, or in no orbital, as between the atoms. Most metals' empty p shells aren't projected on, so their neighbours' counts and shares take in part of that weight.", "The d shell of Eu is wide enough to take in part of the neighbours' states, so its weight in the filled states can be too high.", "These states are calculated without spin–orbit coupling, which would split Br 4p and Eu 4f.", "The remaining notes are on the crystal's structure and ground state.", "r²SCAN puts Eu's filled 4f levels too high, which narrows the gap of a compound of divalent Eu or closes it, and its volume can be 5% too small. It also binds trivalent Eu too weakly, by about 0.6 eV for each Eu atom beyond its usual error, in our test against measurement.", "Beside the open 4f shell of trivalent Ce, Eu or Yb, the gap in r²SCAN usually opens at the 4f levels, and was 4 to 8 times too narrow in our tests on five oxides.", "r²SCAN can choose the wrong magnetic order, or give one to a crystal that really has none."], "caution": "The crystal's structure or ground state is in some doubt; see the notes after the results.", "values": {"filled_shells": {"Eu 5d": {"electrons_per_atom": 1.2, "centre_eV": -2.79, "lower_mark_eV": -3.6, "upper_mark_eV": -1.5}, "Eu 4f": {"electrons_per_atom": 6.2, "centre_eV": -1.1, "lower_mark_eV": -2.1, "upper_mark_eV": -0.5}, "O 2p": {"electrons_per_atom": 4.8, "centre_eV": -2.24, "lower_mark_eV": -3.4, "upper_mark_eV": -1.0}, "Br 4p": {"electrons_per_atom": 5.3, "centre_eV": -2.69, "lower_mark_eV": -3.7, "upper_mark_eV": -1.5}}, "shares_within_0.3_eV_of_the_valence_band_top_percent": {"Eu 4f": 67, "O 2p": 28, "Eu 5d": 2, "Br 4p": 1, "the rest": 2}, "shares_within_0.3_eV_of_the_conduction_band_bottom_percent": {"Eu 4f": 87, "O 2p": 9, "Eu 5d": 2, "the rest": 1}, "shares_of_the_highest_filled_state_percent": {"O 2p": 49, "Eu 4f": 46, "Eu 5d": 2, "the rest": 2}, "shares_of_the_lowest_empty_state_percent": {"Eu 4f": 97, "Eu 5d": 2, "O 2p": 1, "the rest": 1}, "other_spins_edge_below_the_valence_band_top_eV": 0.99, "other_spins_edge_above_the_conduction_band_bottom_eV": 3.76, "top_and_bottom_have_opposite_spins": false}, "structure": {"cell": {"a": 4.125, "b": 12.085, "c": 11.771}, "sites": [["Eu", "4c", 0, 0.3774, 0.25], ["Eu", "8f", 0, 0.322, 0.6001], ["O", "4c", 0, 0.5646, 0.25], ["O", "4c", 0, 0.8017, 0.25], ["O", "8f", 0, 0.2674, 0.0886], ["Br", "4a", 0, 0, 0]], "relaxed_in": "r²SCAN", "starting_structure": "a calculated one from the Materials Project"}, "ground_state": {"method": "r²SCAN", "program": "our DFT code", "energy_above_hull_meV_per_atom": 8, "magnetic_order": "ferromagnetic", "kind_of_order_is_decided_in_this_method": false}, "notes_on_the_results": {"notes": ["The remaining notes are on the crystal's structure and ground state.", "Its Eu has a moment of about 6 μB, which marks it as trivalent, or nearly so. The real trivalent ion has no moment in its ground state, since its orbital moment, which is left out here, cancels its spin. r²SCAN also puts its one empty majority-spin 4f level at or just above the Fermi level, which closes any real gap or makes it far too narrow.", "The magnetic order is undecided, since the lowest states are too close to rank with confidence."]}, "run_times": {"this_property": ["Our DFT code, r²SCAN single point with density of states (16 atoms, 243 k-points, 980-point k-mesh for the density of states, spin-polarised): 81 s on 16 vCPUs (AMD EPYC)."]}}